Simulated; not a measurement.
{"formula": "FeCr2S4", "space_group": "Fd-3m", "property": "sound speeds, the Debye temperature, and rough estimates of the thermal conductivity", "method": {"name": "Christoffel's equation for sound, starting from the crystal as relaxed in rev-vdW-DF2", "program": "VASP 6.6.1", "run_in": "rev-vdW-DF2", "by_quantity": ["Debye temperature, longitudinal speed of sound, transverse speed of sound: rev-vdW-DF2, from the elastic constants"], "in_general": "The elastic constants, from strained cells in the ground state's own method, give the speeds and the Debye temperature. Cahill's model gives the conductivity of a glass, and Slack's formula a rough one for the crystal, with no scattering calculated and the anharmonicity guessed from Poisson's ratio. In our test on 51 measured crystals, with r²SCAN's elastic constants, Slack's was typically off by a factor of 2.6, either way. The ground state's own program gives the stresses. Our own scripts fit the elastic constants to them, and apply the published formulas.", "caveats": ["The ground state's runs didn't search the filling of the open d or f shell, so a state of lower energy, perhaps with a gap, may have been missed."]}, "values": {"longitudinal_sound_speed_of_a_polycrystal_in_km/s": 5.83, "shear_sound_speed_of_a_polycrystal_in_km/s": 3.12, "Debye_mean_of_the_sound_speeds_in_km/s": 3.49, "highest_sound_speed_in_any_direction_in_km/s": 5.88, "lowest_sound_speed_in_any_direction_in_km/s": 3.03, "acoustic_impedance_of_a_polycrystal_in_MRayl": 23.5, "Debye_temperature_from_the_elastic_constants_in_K": 404, "least_lattice_thermal_conductivity_at_300_K_by_Cahill's_model_in_W/(m_K)": 0.9, "lattice_thermal_conductivity_at_300_K_by_Slack's_formula_in_W/(m_K)": null}, "structure": {"origin_choice": 2, "cell": {"a": 9.827}, "sites": [["Fe", "8a", 0.125, 0.125, 0.125], ["Cr", "16d", 0.5, 0.5, 0.5], ["S", "32e", 0.2574, 0.2574, 0.2574]], "relaxed_in": "rev-vdW-DF2", "starting_structure": "a measured one from the Crystallography Open Database"}, "notes_on_the_results": {"notes": ["Sound, from the elastic constants by VASP's rev-vdW-DF2: in a polycrystal 5.83 km/s lengthwise and 3.12 in shear, from a bulk modulus of 84.5 GPa, a shear modulus of 39.4 GPa and a density of 4.03 g/cm³. Its acoustic impedance is 23.5 MRayl.", "The three waves' speeds in km/s are 5.76, 3.19 and 3.19 along a. Over all directions they range from 3.03 to 5.88.", "Debye temperature: 404 K, from a mean speed of 3.49 km/s, which is over the single crystal's directions and weights the slowest waves most.", "Cahill's model gives 0.90 W/(m K) at 300 K for the conductivity that its lattice would have as a glass, which is roughly the least that it could have.", "In rev-vdW-DF2 it is a metal, whose electrons carry and scatter heat, so Slack's estimate is left out."]}, "run_times": {"this_calculation": ["The learned potential PET-OMat, finite-difference Hessian to precondition DFT's relaxation, 3 runs (14 atoms): 9 to 10 s each on 4 vCPUs (AMD EPYC), summing to 28 s.", "VASP, rev-vdW-DF2 relaxation in a fixed cell for the elastic constants, 3 runs (14 atoms, 9×9×9 k-mesh, spin-polarised): from 8.4 min (3 steps) to 69 min (5 steps) on 16 vCPUs (AMD EPYC), summing to 2.3 h.", "Together these used 37 vCPU-hours."]}}